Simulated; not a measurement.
{"formula": "K2Te", "space_group": "Fm-3m", "property": "spin–orbit splittings at the band edges", "method": {"name": "r²SCAN with spin–orbit coupling", "program": "dft", "known_error": "In our tests on 11 semiconductors with no atom heavier than tellurium, r²SCAN's split-off energies were typically 5% under the measured ones (in Carrier and Wei, arXiv:cond-mat/0403409), while its gaps are usually too narrow, and its spin splittings have had only one test against measurement (Sakano et al., arXiv:1205.3005)."}, "notes": ["The bands, and so the gap, were made self-consistent with spin–orbit coupling, with no atom moved.", "The crystal has an inversion, which with time reversal keeps every level twofold, so no band's spins are split.", "The remaining notes are on the crystal's structure and ground state.", "The gap in r²SCAN+rVV10 is typically 20 to 30% too narrow, by our tests.", "With spin–orbit coupling a gap in r²SCAN+rVV10 is usually too narrow, so it needn't be nearer the real one than the gap without."], "structure": {"cell": {"a": 8.12}, "sites": [["K", "8c", 0.25, 0.25, 0.25], ["Te", "4a", 0, 0, 0]], "relaxed_in": "r²SCAN+rVV10", "starting_structure": "a measured one from the Crystallography Open Database"}, "values": {"r²SCAN_gap_without_the_coupling_eV": 2.64, "r²SCAN_gap_with_the_coupling_eV": 2.44, "valence_top_at": "L", "conduction_bottom_at": "Γ", "valence_spin_splitting_meV": 0, "valence_spin_splitting_coefficient_α_eV_Å": 0, "conduction_spin_splitting_meV": 0, "conduction_spin_splitting_coefficient_α_eV_Å": 0}, "ground_state": {"method": "r²SCAN+rVV10", "program": "dft", "energy_above_hull_meV_per_atom": 0, "magnetic_order": "none"}, "notes_on_the_results": {"notes": ["Without the coupling, the valence edge at L has three levels within 707 meV. With it, the second pair of levels there lies 327 meV lower than the first, and the third 1.04 eV lower. The closest fit to one threefold level has a split-off energy of 594 meV. That doesn't count as a value, since levels so far apart may be unrelated, and fit by chance.", "Without the coupling, the conduction edge isn't a threefold level that lies clear of the other bands, so it gets no split-off energy."]}, "run_times": {"this_property": ["r²SCAN single point, 2 runs (3 atoms): 4 s (4×4×4 k-mesh) and 4 s (7×7×7 k-mesh) on 4 vCPUs (AMD EPYC).", "r²SCAN single point with band energies, 2 runs (3 atoms, 4×4×4 k-mesh): 3 s (bands at 12 k-points) and 4 s (bands at 33 k-points) on 4 vCPUs (AMD EPYC).", "r²SCAN+SOC single point with band energies (3 atoms, 4×4×4 k-mesh, with a search for the band edges over many further k-points): 6 s on 16 vCPUs (Intel Xeon).", "Together these used 2.6 vCPU-minutes."]}}